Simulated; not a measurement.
{"formula": "SrHfGeO5", "space_group": "C2/c", "property": "infrared spectrum", "method": {"name": "r²SCAN, from the harmonic vibrations at Γ and the Born charges", "program": "dft", "known_error": "In our tests of r²SCAN on 200 measured infrared and Raman lines of 41 crystals, half of the frequencies were within 1.6% and nine in ten within 7%, soft ones worst, but no intensity was compared with a measurement."}, "notes": ["By symmetry, the optical modes are 9Ag + 12Bg, seen in Raman spectra alone; and 11Au + 13Bu, seen in infrared spectra alone.", "Only a few kinds of bond are examined in naming a mode's motion, so it may also stretch others.", "The lines are at their harmonic, transverse frequencies. Stability away from Γ wasn't calculated. Intensities are areas, averaged over directions and for a mole of the formula as it's written. A relative one has the largest as 100, and is null where symmetry forbids the line. Brackets give the direction of the field that is absorbed. Only the main shares of the kinetic energy are given.", "The values leave out spin–orbit coupling.", "The remaining notes are on the crystal's structure and ground state.", "The gap in r²SCAN is typically 20 to 30% too narrow, by our tests."], "values": {"infrared_active_lines": 24, "strongest_line_cm-1": 554, "its_intensity_km_per_mol": 1444, "total_intensity_km_per_mol": 6858, "highest_polar_longitudinal_frequency_cm-1": 821, "lines": [{"frequency_cm-1": 53, "symmetry": "Bu (⊥ b)", "relative_intensity": 4, "raman_active": false, "kinetic_energy": "Sr 68%, Hf 24%"}, {"frequency_cm-1": 56, "symmetry": "Bg", "relative_intensity": null, "raman_active": true, "kinetic_energy": "Sr 89%"}, {"frequency_cm-1": 95, "symmetry": "Bg", "relative_intensity": null, "raman_active": true, "kinetic_energy": "O 56%, Ge 36%", "motion": "shifts GeO₄ groups"}, {"frequency_cm-1": 106, "symmetry": "Au (∥ b)", "relative_intensity": 0, "raman_active": false, "kinetic_energy": "Hf 73%"}, {"frequency_cm-1": 110, "symmetry": "Bu (⊥ b)", "relative_intensity": 0, "raman_active": false, "kinetic_energy": "Hf 66%, Sr 18%"}, {"frequency_cm-1": 139, "symmetry": "Ag", "relative_intensity": null, "raman_active": true, "kinetic_energy": "Sr 52%, O 25%, Ge 23%"}, {"frequency_cm-1": 145, "symmetry": "Bu (⊥ b)", "relative_intensity": 6, "raman_active": false, "kinetic_energy": "Sr 43%, O 26%, Hf 20%"}, {"frequency_cm-1": 147, "symmetry": "Bg", "relative_intensity": null, "raman_active": true, "kinetic_energy": "Sr 77%"}, {"frequency_cm-1": 157, "symmetry": "Bu (⊥ b)", "relative_intensity": 20, "raman_active": false, "kinetic_energy": "O 47%, Hf 30%, Ge 23%"}, {"frequency_cm-1": 174, "symmetry": "Au (∥ b)", "relative_intensity": 0, "raman_active": false, "kinetic_energy": "Hf 60%, Sr 30%"}, {"frequency_cm-1": 184, "symmetry": "Bg", "relative_intensity": null, "raman_active": true, "kinetic_energy": "O 76%, Sr 16%", "motion": "turns GeO₄ groups"}, {"frequency_cm-1": 194, "symmetry": "Bu (⊥ b)", "relative_intensity": 8, "raman_active": false, "kinetic_energy": "O 47%, Sr 23%, Hf 17%"}, {"frequency_cm-1": 205, "symmetry": "Bu (⊥ b)", "relative_intensity": 21, "raman_active": false, "kinetic_energy": "O 55%, Hf 23%, Ge 20%"}, {"frequency_cm-1": 208, "symmetry": "Ag", "relative_intensity": null, "raman_active": true, "kinetic_energy": "Sr 44%, Ge 30%, O 27%"}, {"frequency_cm-1": 214, "symmetry": "Bg", "relative_intensity": null, "raman_active": true, "kinetic_energy": "Ge 53%, O 40%"}, {"frequency_cm-1": 218, "symmetry": "Au (∥ b)", "relative_intensity": 2, "raman_active": false, "kinetic_energy": "O 58%, Hf 34%"}, {"frequency_cm-1": 231, "symmetry": "Bu (⊥ b)", "relative_intensity": 13, "raman_active": false, "kinetic_energy": "O 63%, Hf 24%"}, {"frequency_cm-1": 233, "symmetry": "Au (∥ b)", "relative_intensity": 22, "raman_active": false, "kinetic_energy": "O 34%, Ge 29%, Hf 26%", "motion": "shifts GeO₄ groups"}, {"frequency_cm-1": 240, "symmetry": "Au (∥ b)", "relative_intensity": 8, "raman_active": false, "kinetic_energy": "O 40%, Hf 35%, Sr 19%"}, {"frequency_cm-1": 260, "symmetry": "Ag", "relative_intensity": null, "raman_active": true, "kinetic_energy": "O 86%", "motion": "turns GeO₄ groups"}, {"frequency_cm-1": 268, "symmetry": "Bg", "relative_intensity": null, "raman_active": true, "kinetic_energy": "O 70%, Ge 29%"}, {"frequency_cm-1": 285, "symmetry": "Bu (⊥ b)", "relative_intensity": 14, "raman_active": false, "kinetic_energy": "O 94%", "motion": "turns GeO₄ groups"}, {"frequency_cm-1": 322, "symmetry": "Bg", "relative_intensity": null, "raman_active": true, "kinetic_energy": "O 95%", "motion": "turns GeO₄ groups"}, {"frequency_cm-1": 327, "symmetry": "Ag", "relative_intensity": null, "raman_active": true, "kinetic_energy": "O 100%", "motion": "bends GeO₄ groups"}, {"frequency_cm-1": 345, "symmetry": "Au (∥ b)", "relative_intensity": 40, "raman_active": false, "kinetic_energy": "O 90%", "motion": "bends GeO₄ groups"}, {"frequency_cm-1": 358, "symmetry": "Bu (⊥ b)", "relative_intensity": 29, "raman_active": false, "kinetic_energy": "O 71%, Ge 25%", "motion": "bends GeO₄ groups"}, {"frequency_cm-1": 377, "symmetry": "Au (∥ b)", "relative_intensity": 13, "raman_active": false, "kinetic_energy": "O 83%", "motion": "bends GeO₄ groups"}, {"frequency_cm-1": 395, "symmetry": "Ag", "relative_intensity": null, "raman_active": true, "kinetic_energy": "O 90%", "motion": "bends GeO₄ groups"}, {"frequency_cm-1": 398, "symmetry": "Au (∥ b)", "relative_intensity": 0, "raman_active": false, "kinetic_energy": "O 80%, Ge 16%", "motion": "bends GeO₄ groups"}, {"frequency_cm-1": 421, "symmetry": "Ag", "relative_intensity": null, "raman_active": true, "kinetic_energy": "O 91%"}, {"frequency_cm-1": 421, "symmetry": "Bu (⊥ b)", "relative_intensity": 24, "raman_active": false, "kinetic_energy": "O 73%, Ge 23%", "motion": "bends GeO₄ groups"}, {"frequency_cm-1": 426, "symmetry": "Bg", "relative_intensity": null, "raman_active": true, "kinetic_energy": "O 79%, Ge 19%", "motion": "bends GeO₄ groups"}, {"frequency_cm-1": 456, "symmetry": "Au (∥ b)", "relative_intensity": 5, "raman_active": false, "kinetic_energy": "O 90%"}, {"frequency_cm-1": 459, "symmetry": "Bg", "relative_intensity": null, "raman_active": true, "kinetic_energy": "O 89%", "motion": "bends GeO₄ groups"}, {"frequency_cm-1": 494, "symmetry": "Ag", "relative_intensity": null, "raman_active": true, "kinetic_energy": "O 96%"}, {"frequency_cm-1": 554, "symmetry": "Bu (⊥ b)", "relative_intensity": 100, "raman_active": false, "kinetic_energy": "O 96%", "motion": "stretches Hf–O"}, {"frequency_cm-1": 679, "symmetry": "Bu (⊥ b)", "relative_intensity": 52, "raman_active": false, "kinetic_energy": "O 85%", "motion": "stretches Ge–O antisymmetrically"}, {"frequency_cm-1": 699, "symmetry": "Au (∥ b)", "relative_intensity": 61, "raman_active": false, "kinetic_energy": "O 84%, Ge 16%", "motion": "stretches Ge–O antisymmetrically"}, {"frequency_cm-1": 707, "symmetry": "Bg", "relative_intensity": null, "raman_active": true, "kinetic_energy": "O 88%", "motion": "stretches Ge–O antisymmetrically"}, {"frequency_cm-1": 716, "symmetry": "Bg", "relative_intensity": null, "raman_active": true, "kinetic_energy": "O 90%", "motion": "stretches Ge–O antisymmetrically"}, {"frequency_cm-1": 721, "symmetry": "Bu (⊥ b)", "relative_intensity": 35, "raman_active": false, "kinetic_energy": "O 87%", "motion": "stretches Ge–O antisymmetrically"}, {"frequency_cm-1": 729, "symmetry": "Ag", "relative_intensity": null, "raman_active": true, "kinetic_energy": "O 87%", "motion": "stretches Ge–O antisymmetrically"}, {"frequency_cm-1": 796, "symmetry": "Au (∥ b)", "relative_intensity": 0, "raman_active": false, "kinetic_energy": "O 99%", "motion": "stretches Ge–O symmetrically"}, {"frequency_cm-1": 824, "symmetry": "Ag", "relative_intensity": null, "raman_active": true, "kinetic_energy": "O 100%", "motion": "stretches Ge–O symmetrically"}, {"frequency_cm-1": 870, "symmetry": "Bg", "relative_intensity": null, "raman_active": true, "kinetic_energy": "O 95%", "motion": "stretches Hf–O"}]}, "structure": {"cell": {"a": 6.971, "b": 9.315, "c": 7.512, "beta": 113.49}, "sites": [["Sr", "4e", 0, 0.3304, 0.25], ["Hf", "4a", 0, 0, 0], ["Ge", "4e", 0, 0.6827, 0.25], ["O", "4e", 0, 0.074, 0.25], ["O", "8f", 0.1006, 0.2095, 0.6143], ["O", "8f", 0.1856, 0.4344, 0.9128]], "relaxed_in": "r²SCAN", "starting_structure": "a calculated one from the Alexandria database"}, "ground_state": {"method": "r²SCAN", "program": "dft", "energy_above_hull_meV_per_atom": 0, "magnetic_order": "none"}, "notes_on_the_results": {"notes": ["The Born charges, as means over directions and each element's atoms, are 2.50 for Sr, 5.41 for Hf, 3.43 for Ge and −2.27 for O. A line's dipole needn't follow from the mean Born charges, since their principal values run from −4.79 to −1.29 for O."]}, "run_times": {"this_property": ["r²SCAN DFPT Γ-point phonons, permittivity and Born charges with their ground state (16 atoms, 45 k-points, further k-points of its own for the field's response): 37 s on 16 vCPUs (AMD EPYC)."]}}